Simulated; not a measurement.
{"formula": "KGdMo2O8", "space_group": "P-1", "property": "surface energy and band edges", "of": {"face": "(0 1 -1)", "termination": "O, with 2 O at 0.23 Å beneath it as cut"}, "method": {"name": "r²SCAN on a slab, with HSE06 for the band edges that are marked so", "program": "dft", "known_error": "Magnets with a gap are untested, and on ten faces of other crystals ionisation energies were on average 0.8 eV too low in r²SCAN and 0.4 eV off in HSE06, and up to 1.7 and 1.1 too low."}, "notes": ["The slab was started in the crystal's magnetic order, and no other was tried at the face.", "The moments are sizes, for each element's outermost atoms, however deep those lie. Each is within a sphere whose radius is about 0.4 of its atom's shortest bond, so a change in that bond at the face changes the value by that alone.", "The cut breaks 6.7 Gd–O (2.40 to 2.49 Å) and 6.7 K–O (2.64 to 2.78 Å) bonds per nm², for the two new faces together.", "The slab's atoms weren't shaken in DFT, so any distortion that orders the orbitals at the face may have been missed. In our tests with a U on six faces whose ions have a choice of orbitals, shaking lowered two surface energies, by 12 and 23%.", "The slab is bare and stoichiometric. A learned potential (PET-OMat, with Tb for Gd) chose its cut and starting positions, from which r²SCAN relaxed it, with its middle held. A reconstruction may have been missed.", "The remaining notes are on the crystal's structure and ground state.", "In a wide-gap oxide of Ti, V, Nb, Ta, Mo or W, the gap in r²SCAN is typically 0 to 15% below the measured edge of absorption, by our tests.", "r²SCAN can choose the wrong magnetic order, or give one to a crystal that really has none."], "caution": "The crystal's structure or ground state is in some doubt; see the notes after the results.", "values": {"surface_energy_J_per_m2": 0.42, "ionisation_energy_eV": 7.77, "electron_affinity_eV": 3.94, "ionisation_energy_hse06_eV": 8.54, "electron_affinity_hse06_eV": 3.62, "gap_at_face_eV": 3.84, "tensile_surface_stress_averaged_over_directions_N_per_m": 0.4, "outer_atoms_move_out_from_slab_middle_A": {"O": 0.05}, "moment_within_spheres_of_topmost_atoms_μB": {"Gd": 6.84}, "their_moment_within_spheres_in_the_crystal_μB": {"Gd": 6.87}}, "structure": {"cell": {"a": 5.286, "b": 6.914, "c": 10.677, "alpha": 93.98, "beta": 103, "gamma": 112.46}, "sites": [["K", "2i", 0.19, 0.3055, 0.0567], ["Gd", "2i", 0.3075, 0.1866, 0.4382], ["Mo", "2i", 0.0424, 0.4279, 0.6714], ["Mo", "2i", 0.4249, 0.0618, 0.7832], ["O", "2i", 0.0544, 0.3573, 0.306], ["O", "2i", 0.175, 0.0595, 0.6295], ["O", "2i", 0.2387, 0.4102, 0.8185], ["O", "2i", 0.2544, 1.0018, 0.9042], ["O", "2i", 0.2727, 0.8124, 0.4147], ["O", "2i", 0.2827, 0.4831, 0.5679], ["O", "2i", 0.2882, 0.6945, 0.1579], ["O", "2i", 0.4301, 0.1267, 0.2493]], "relaxed_in": "r²SCAN", "starting_structure": "a calculated one from the Materials Project", "slab": {"atoms": 72, "thickness_A": 17.5, "surface_cell": {"a": 5.29, "b": 11.23, "gamma": 91.2}}}, "ground_state": {"method": "r²SCAN", "program": "dft", "energy_above_hull_meV_per_atom": 0, "magnetic_order": "antiferromagnetic", "kind_of_order_is_decided_in_this_method": false}, "notes_on_the_results": {"notes": ["Another cut of this face gives 0.42 J/m².", "The remaining notes are on the crystal's structure and ground state.", "The magnetic order is undecided, since the lowest states are too close to rank with confidence."]}, "run_times": {"this_property": ["The learned potential PET-OMat, first guess at the structure, which DFT may not use (24 atoms): 13 s on 4 vCPUs (AMD EPYC).", "The learned potential PET-OMat, screening and relaxations of candidate slabs, 4 runs: from 2.7 min (at most 96 atoms, 1 face) to 21 min (at most 96 atoms, 15 faces) on 16 vCPUs, summing to 31 min.", "r²SCAN relaxation in a fixed cell (24 atoms, 12 k-points, spin-polarised, cell with vacuum, 6 steps): 1.9 min on 4 vCPUs (Intel Xeon Platinum 8488C).", "r²SCAN relaxation in a fixed cell, 9 runs (spin-polarised, cell with vacuum): from 58 s (48 atoms, 8 k-points, 7 steps) to 3.1 min (72 atoms, 8 k-points, 8 steps) on 16 vCPUs, summing to 16 min.", "r²SCAN single point, 4 runs (24 atoms, spin-polarised): from 37 s (6 k-points, cell with vacuum) to 4.3 min (12 k-points, cell with vacuum) on 4 vCPUs, summing to 6.5 min.", "r²SCAN single point, 12 runs (spin-polarised): from 22 s (48 atoms, 6 k-points, cell with vacuum) to 2.6 min (72 atoms, 8 k-points, cell with vacuum) on 16 vCPUs, summing to 9.3 min.", "r²SCAN single point with band energies, 7 runs (spin-polarised): from 11 s (24 atoms, 18 k-points, bands at 1 k-point) to 2.7 min (72 atoms, 8 k-points, bands at 22 k-points, cell with vacuum) on 16 vCPUs, summing to 12 min.", "HSE06 single point with band energies (24 atoms, 18 k-points, bands at 1 k-point, spin-polarised): 30 s on 16 vCPUs (AMD EPYC).", "HSE06 single point, 3 runs (6 k-points, spin-polarised, cell with vacuum): from 37 s (24 atoms) to 5.9 min (48 atoms) on 16 vCPUs, summing to 9.4 min.", "Together these used 21 vCPU-hours.", "These runs were for 5 cuts of its faces together."]}}